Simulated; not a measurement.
{"step": "CH* → C* + H*", "covered_by": "F*, 6 in the cell, or 4.8 a nm²", "face": "tetragonal WSi₂(112)", "about": "Part of a network of reactions for the thermal atomic layer deposition of WSi2 on itself. The slab was cut from the crystal at rev-vdW-DF2's lattice (a = 3.226, c = 7.858 Å), and is 8.4 Å thick, with its lowest 57% of atoms held and Si outermost. In rev-vdW-DF2 it had the lowest surface energy of 19 endings of 9 low-index faces that aren't polar, each in its smallest cell, at chemical potentials midway between those of the film's equilibria with its two neighbouring solids. In rev-vdW-DF2's tests of this slab with Cl, CO and an adatom, a finer k-mesh than the energies' moved an energy of adsorption by up to 0.005 eV (0.3%), a wider cell (where the site was the same) by 0.04 eV (2.4%), and more held layers by 0.09 eV (5.5%), where the percentages are of those energies' mean size. Its outer atoms shift off their symmetric places, in patterns that lie within 0.02 eV a cell of one another. The film is taken to be this form of the crystal, though it may grow in another, or be amorphous.", "method": "Plane-wave PAW DFT in our DFT code. rev-vdW-DF2 made the structures and vibrations, from starts that learned potentials proposed, and r²SCAN+rVV10, optB88-vdW and RPBE are single points on those structures. optB88-vdW is close kin to rev-vdW-DF2, so their agreement shows little. RPBE has no dispersion, so it binds large fragments too weakly, to the slab and to each other. A star marks what is adsorbed. Energies are electronic, with no zero-point energy unless they say so. PET-MAD ran with D3 dispersion. The slab is W24Si60, with its lowest 48 atoms held, in a cell of 1.24 nm² by 22.5 Å, with a dipole correction. Its k-mesh is 2×2 shifted for structures and 3×3 for energies, which are extrapolated from a Gaussian smearing of 0.2 eV. Each energy had a search for lower electronic states. rev-vdW-DF2's also tested for a magnet, and the other methods have spin only where it found one. In a bond or a structure the slab's atoms are marked (s) and the layer's (l), and z is from the slab's highest atom under the layer alone. Atoms count as bonded within 1.22 times the sum of their covalent radii plus 0.1 Å, and hollows of different stacking aren't told apart. Wavenumbers are with the slab held still, so by the reduced mass the stretch of a bond to one of its atoms is too low, by up to about half where that atom is much the lighter. The layer is held still too, so the stretch of a heavy atom's bond to one of its light atoms can be several times too low. The layer's copies are spectators, and whatever the equation names is added to them. Every structure has that same count, which stay whole on the slab but are arranged anew, and its energy is taken against the layer alone, as its own search arranged it, which needn't be the lowest way. What is added can squeeze the spectators into the rest of a small cell, which can cost more than on a wide face at this coverage. Only a metal atom that is added, bare or in a complex, may bond to spectators, and not if one of its ligands is their like. Any other bond to one counts as another species, and so as another step. Whether such a layer would form, or last at a process's temperature, isn't tested here. Each reactant and product is at its lowest found, in a cell of its own with the whole layer.", "the_layer_alone_in_rev-vdW-DF2": {"copies_by_their_bonds": {"F to 1 Si": 6}}, "search": "The learned potential PET-MAD began 18 scans and 40 guesses with the bonds half made, tried tops in 64 further arrangements of the spectators, and refined the lowest. DFT tried 1 of its lowest paths, and a lower one may exist. Moves between sites, of the spectators too, are taken to be faster than the step.", "known_errors": ["Against 15 barriers of small molecules on Ru, Rh, Ir and NiAl, derived from measurements (three are those of functionals that match molecular beams, one of them RPBE), the mean absolute error was 0.41 eV (46% of the mean size) in rev-vdW-DF2, 0.50 (55%) in r²SCAN+rVV10, 0.35 (39%) in optB88-vdW and 0.16 (18%) in RPBE. On average rev-vdW-DF2 put the 7 from the gas 0.56 eV (77%) too low, the 5 splittings on the surface 0.29 eV (31%) too low and the 3 recombinations 0.28 eV (22%) too high. In rev-vdW-DF2, 29 differences between them of over 0.2 eV (0.87 on average) were 58% off, and 86% had the right sign. So rev-vdW-DF2 missed our pass mark (0.2 eV and 25%, with differences under 50% off and 85% right in sign). RPBE met it. Trends between faces are barely tested. No measured case had a halogen, a precursor or a large ligand, or was on Mo or a silicide.", "That check is of clean faces. Among spectators only two values were checked, water's binding among O on Ru and CO's barrier to burning among O on Rh (with 0.44 of a layer, against the measured 0.5), and the mean absolute error was 0.18 eV (20% of the mean size) in rev-vdW-DF2, 0.33 (37%) in r²SCAN+rVV10, 0.18 (21%) in optB88-vdW and 0.27 (30%) in RPBE. These are too few for a pass.", "A lower arrangement may exist. A fragment that is no step's reactant has seldom had such a start.", "Of 161 random states and tops on covered faces, a search twice as long from another seed found one lower by over 0.1 eV for 29 (18%), by 1.12 eV at most, and only a higher one for 25. It found one for 1 of the 2 that had none.", "In 14 random cases with no spin in the narrower cells, VASP's r²SCAN+rVV10 gave the saddles' heights over their two ends within 0.008 eV of this program's on average (1.0% of their mean size), and 0.04 eV at worst."], "outcome": "The top is a saddle that was converged on DFT's forces, with a negative curvature along its mode. DFT relaxations from its two sides gave the structures before and after it. Those could stop at 0.05 eV/Å, so either may be a shelf and no true minimum.", "top_above_the_reactants_eV": {"covered": {"rev-vdW-DF2": 1.79, "r²SCAN+rVV10": 1.89, "optB88-vdW": 1.82, "RPBE": 1.84, "range": "0.10 eV, 5% of their mean size (0.10 eV without RPBE)"}, "clean": {"rev-vdW-DF2": 1.89, "r²SCAN+rVV10": 2.04, "optB88-vdW": 1.91, "RPBE": 1.91}}, "top_above_the_products_eV": {"covered": {"rev-vdW-DF2": 0.65, "r²SCAN+rVV10": 0.71, "optB88-vdW": 0.67, "RPBE": 0.64, "range": "0.07 eV, 10% of their mean size (0.06 eV without RPBE)"}, "clean": {"rev-vdW-DF2": 1.08, "r²SCAN+rVV10": 1.17, "optB88-vdW": 1.15, "RPBE": 1.12}}, "reaction_energy_eV": {"covered": {"rev-vdW-DF2": 1.14, "r²SCAN+rVV10": 1.18, "optB88-vdW": 1.15, "RPBE": 1.2, "range": "0.06 eV, 5% of their mean size (0.04 eV without RPBE)", "signs": "agree"}, "clean": {"rev-vdW-DF2": 0.81, "r²SCAN+rVV10": 0.87, "optB88-vdW": 0.76, "RPBE": 0.8}}, "rise_of_the_top_from_the_clean_face_eV": {"rev-vdW-DF2": -0.03, "r²SCAN+rVV10": -0.04, "optB88-vdW": -0.08, "RPBE": 0.08, "range": "0.16 eV, of values near zero (0.05 eV without RPBE)", "signs": "differ, but only by RPBE's"}, "rates": {"about": "By transition-state theory, at kT/h over the highest in free energy of the top and the two sides, with no tunnelling, diffusion or count of equivalent paths. Where two fragments meet, a constant is per site, and is to be multiplied by both coverages. The adsorbate's atoms vibrate harmonically on a rigid slab, with imaginary modes and those under 50 cm⁻¹ raised to that, which understates the entropy of what is loosely bound. They leave out the layer's own vibrations and the entropy of its arrangements.", "°C": [200, 300, 400], "forward": {"rev-vdW-DF2_zero_point_change_to_the_top_eV": -0.15, "rev-vdW-DF2_prefactor_over_the_top_at_300_°C_per_s": "1.4e+13", "log10_rate_constant_per_s": {"rev-vdW-DF2": [-4.5, -1.3, 0.9], "r²SCAN+rVV10": [-5.6, -2.2, 0.1], "optB88-vdW": [-4.8, -1.6, 0.7], "RPBE": [-5.0, -1.8, 0.5], "range": [1.1, 0.9, 0.8], "range_without_RPBE": [1.1, 0.9, 0.8]}}, "backward": {"rev-vdW-DF2_zero_point_change_to_the_top_eV": -0.05, "rev-vdW-DF2_prefactor_over_the_top_at_300_°C_per_s": "1.1e+13", "log10_rate_constant_per_s": {"rev-vdW-DF2": [6.5, 7.7, 8.5], "r²SCAN+rVV10": [5.9, 7.2, 8.1], "optB88-vdW": [6.3, 7.5, 8.4], "RPBE": [6.6, 7.8, 8.6], "range": [0.7, 0.6, 0.5], "range_without_RPBE": [0.6, 0.5, 0.4]}}}, "in_rev-vdW-DF2": {"apart": {"CH*": "C to 2 Si and 1 W", "C*": "C to 2 Si and 1 W", "H*": "H to 1 W"}, "along_the_path": {"before": {"eV_against_the_top_on_the_structures_mesh": -1.78, "parting_C1–H2_Å": 1.1, "bonded": "C to 2 Si and 1 W"}, "top": {"eV_against_the_top_on_the_structures_mesh": 0.0, "parting_C1–H2_Å": 1.85, "bonded": "C to 2 Si and 1 W; H to 1 W"}, "after": {"eV_against_the_top_on_the_structures_mesh": -0.16, "parting_C1–H2_Å": 2.69, "bonded": "C to 2 Si and 1 W; H to 1 Si and 1 W"}}, "at_the_top": {"bonds_to_the_slab_Å": {"C1–Si(s)": [1.79, 1.82], "C1–W(s)": [2.16], "H2–W(s)": [1.77]}, "bader_charge_e": -2.04, "bader_charges_e": {"C1": -1.87, "H2": -0.17}, "work_function_eV": {"the_layer_alone": 6.13, "with_it": 6.08}, "wavenumbers_cm-1": "682i 382 411 464 856 1780", "to_the_nearest_spectators_Å": ["H2–F(l) 2.30", "C1–F(l) 2.86", "C1–F(l) 4.24"], "structure_Å": "C1 0.00 0.00 0.26; H2 -1.76 -0.52 0.51; W(s) -1.54 -0.22 -1.23; Si(s) 1.03 -1.21 -0.56; Si(s) 0.28 1.79 0.39; F(l) -3.24 -1.90 1.61; F(l) -0.21 2.40 1.81; F(l) 3.50 -1.97 1.63"}}, "doubts": ["Some of these results are doubtful; see the notes after them."], "notes_on_the_results": {"doubts": ["CH* on the clean face moves distant atoms of the slab by up to 0.43 Å, so its energy may include a change of the face itself.", "C*, with the layer, moves an atom of the slab by about 0.76 Å, so it doesn't simply lie on the face as that was cut.", "C* on the clean face moves distant atoms of the slab by up to 0.41 Å, so its energy may include a change of the face itself.", "The top, with the layer, moves an atom of the slab by about 0.76 Å, so it doesn't simply lie on the face as that was cut."]}, "run_times": ["a search for a fragment's layers with the learned potential PET-MAD (113 atoms): 4,293 s on 16 vCPUs (AMD EPYC).", "anneals by molecular dynamics, and relaxations with a learned potential, and not DFT (90 atoms): 94 s on one shared H100.", "relaxations with a learned potential, and not DFT (90 atoms): 1 s on one shared H100.", "rev-vdW-DF2 relaxation of a slab in our DFT code, 3 runs (90 atoms): 49 to 64 s each on 16 vCPUs (AMD EPYC).", "rev-vdW-DF2 single point on a slab in our DFT code, with a search for lower electronic states, 4 runs (90 to 92 atoms): 34 to 559 s each on 16 vCPUs (AMD EPYC, Intel Xeon).", "a search for a fragment's poses with the learned potential PET-MAD (86 atoms): 126 s on 16 vCPUs (AMD EPYC).", "a search for a step's saddles with the learned potential PET-MAD, 2 runs (86 to 92 atoms): 843 to 1,059 s each on 16 vCPUs (AMD EPYC).", "a search for a fragment's poses among spectators with the learned potential PET-MAD (92 atoms): 293 s on 16 vCPUs (AMD EPYC).", "rev-vdW-DF2 search for a saddle and its ends in our DFT code, with the learned potential PET-MAD choosing the steps (92 atoms): 455 s on 16 vCPUs (AMD EPYC).", "r²SCAN+rVV10 single point on a slab in our DFT code, with a search for lower electronic states, 2 runs (90 to 92 atoms): 163 to 181 s each on 16 vCPUs (AMD EPYC, Intel Xeon).", "optB88-vdW single point on a slab in our DFT code, with a search for lower electronic states, 2 runs (90 to 92 atoms): 33 to 42 s each on 16 vCPUs (AMD EPYC).", "RPBE single point on a slab in our DFT code, with a search for lower electronic states, 2 runs (90 to 92 atoms): 31 to 35 s each on 16 vCPUs (AMD EPYC).", "rev-vdW-DF2 force constants of an adsorbate by finite differences in our DFT code (92 atoms): 156 s on 16 vCPUs (AMD EPYC)."]}